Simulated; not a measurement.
{"formula": "LaZnPO", "space_group": "P4/nmm", "property": "point defect", "of": {"defect": "La on Zn's site"}, "method": {"name": "HSE06 supercell at one k-point, with the atoms held where r²SCAN left them after a search in PBEsol, and corrected for its size", "program": "VASP 6.6.1, with our DFT code for the band gap and the permittivities, and pydefect 0.10.1 for the correction"}, "notes": ["Charges from +1 to −1 were calculated, in a supercell of 64 atoms whose images lie 11.4 Å apart. There, at one mean-value k-point, away from Γ, VASP relaxed ten defect structures with PBEsol, and then, with r²SCAN, the best at each charge that the defect held. A relaxation stops, often at its first step in the second functional, once it is predicted to gain under 4 meV more in the first or 8 meV in the second, and that gain is counted. One that runs out of steps may have up to 50 meV left. The size correction (after Kumagai and Oba) uses a static permittivity of 19 to 26 by axis.", "Only the nearest neighbours are listed, so longer bonds may be left out.", "A shallow level's depth isn't the hybrid's own, since the model takes its mass and permittivity from the study in r²SCAN."], "structure": {"origin_choice": 2, "cell": {"a": 4.028, "c": 8.94}, "sites": [["La", "2c", 0.25, 0.25, 0.3608], ["Zn", "2a", 0.75, 0.25, 0], ["P", "2c", 0.25, 0.25, 0.8388], ["O", "2b", 0.75, 0.25, 0.5]], "relaxed_in": "r²SCAN", "starting_structure": "a calculated one from the Materials Project"}, "values": {"host_band_gap_eV": 1.43, "stable_charges": [1, 0], "further_charges_may_be_stable": true, "transition_levels": [{"charges": "+1/0", "above_valence_band_eV": 1.43, "below_conduction_band_eV": 0.0, "kind": "shallow donor"}]}, "ground_state": {"method": "r²SCAN", "program": "our DFT code", "energy_above_hull_meV_per_atom": 0, "magnetic_order": "none"}, "notes_on_the_results": {"notes": ["VASP then ran HSE06 on two of the defect's structures and on the perfect cell, with the atoms held. Those are the states that were stable in r²SCAN or might become so, with any other spin that lay lowest in PBEsol but that neither of the two could hold, and the hybrid hasn't tested any other charge. The valence-band top is the perfect cell's highest level, moved by r²SCAN's step from its k-point to the true top, and the gap of 1.4 eV is HSE06's by our DFT code.", "As the Fermi level rises through the gap, the defect's charge goes from +1 to 0. (+1/0) is shallow: no deeper state of its electron was found, and a hydrogen-like model with a calculated band mass of 0.27 free-electron masses binds it by under 0.01 eV. No negative state was found to be stable in the gap.", "Counting from the valence-band top, the study from r²SCAN's energies, in the same gap, has (+1/0) shallow, under 0.01 eV from the conduction-band bottom by a hydrogen-like model.", "At a charge of +1, it has 4 P at 2.68 to 2.71 Å and 4 Zn at 3.04 Å, where Zn had 4 P at 2.48 Å and 4 Zn at 2.85 Å.", "Where La has a partly filled d or f shell, its levels are less sure, since its structures and spins come from semilocal functionals, and a hybrid too can misplace such a shell. Much of the conduction-band bottom lies on La, whose 4f levels r²SCAN misplaces, so the defect's levels are less sure than usual. At a charge of −1 the extra electrons spread widely from each of the search's usual starting structures that settled in PBEsol, whose conduction band lies too low. So three distorted starting structures were relaxed again at a k-point where that band lies 0.67 eV higher. None gave a settled structure with those electrons localised in the gap. A DX centre isn't ruled out.", "The remaining notes are on the crystal's structure and ground state.", "At its size, the gap in r²SCAN is typically 20 to 40% too narrow, by our tests, and can be under half the real one."], "on_the_method": {"known_error": "This sort of defect wasn't checked systematically, but donors' levels deeper than 0.1 eV were 0.3 eV from measured ones on average, and anion vacancies' 0.5 eV."}}, "run_times": {"this_property": ["Our DFT code, r²SCAN single point (8 atoms, 64 k-points): 7 s on 4 vCPUs (AMD EPYC).", "Our DFT code, HSE06 single point with band energies (8 atoms, 147 k-points, bands at 2 k-points): 52 s on 16 vCPUs (AMD EPYC).", "Our DFT code, r²SCAN single point with band energies (8 atoms, 128 k-points, bands at 4 k-points): 7 s on 4 vCPUs (AMD EPYC).", "Our DFT code, r²SCAN DFPT Γ-point phonons, permittivity and Born charges with their ground state (8 atoms, 144 k-points, 486-point k-mesh for the density and further k-points of its own for the field's response): 33 s on 16 vCPUs (AMD EPYC).", "pydefect, finite-size charge corrections, 11 runs: 2 to 3 s each on 4 vCPUs (AMD EPYC), summing to 24 s.", "Its runs, timed or not, include those on the perfect crystal, and the semilocal search for the defect's structures."]}}